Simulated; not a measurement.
{"what": "The passage of one Sc atom through monolayer 1T-HfSe₂ with no defect.", "series": ["Metals through monolayer 1T-HfSe₂ with no defect (the metal changes)", "Sc through openings in monolayer 1T-HfSe₂ (the opening changes)", "Sc through sheets with no defect (the sheet changes)"], "method": "Plane-wave PAW DFT in our DFT code, with a smooth cutoff about 450 eV, Gaussian smearing of 0.01 eV, a dipole correction and a search for lower electronic states at each minimum and top. Structures, and every value that names no other method, are from r²SCAN+rVV10 on Γ alone, at its own lattice constant. The values of HSE06+rVV10, rev-vdW-DF2, RPBE are single points at those structures, and not their own minima or saddles. HSE06's rVV10 has our DFT code's own fitted damping. RPBE has no dispersion. VASP 6.6.1 repeated r²SCAN+rVV10's single points with its own PAW datasets, at 600 eV. Each value under energies includes the change that r²SCAN+rVV10 gave on a Γ-centred 3×3 k-mesh. The periodic cell is neutral, with one guest, and the sheet free-standing, with no substrate, metal film or field. Energies are static, with no zero-point or thermal terms, and with collinear spin and no spin–orbit coupling.", "search": "The learned potential PET-MAD-S 1.6 proposed the structures: it dropped the atom on up to ten spots of each face (or of one, where they're alike) and put it at 16 random places in the sheet, all within 2.5 Å of the cell's middle, and relaxed 9 ways through, of which 1 had its minima relaxed in DFT. The minima and tops given here were then relaxed in r²SCAN+rVV10, with every atom free and the cell fixed, the tops by a climbing elastic band. The atom was also dropped on any of the usual sites that those lacked in r²SCAN+rVV10 itself. The path is the lowest over all those hops, which may be joined through copies by symmetry. Hops that looked far lower than the highest weren't climbed. No path was tried on which the atom stays behind in place of one of the sheet's, so a lower route may exist.", "lab_check": "The barriers are unchecked, as we found no measured one for a metal's passage through a known opening. Against related measurements, mostly on supported sheets or bulk crystals, r²SCAN+rVV10 missed two of our marks. Taking a top under the free atom's energy plus 0.3 eV as passable, it gave 4 of 5 reported outcomes (3 of them inferred with DFT's help), but not the only one that was blocked, Au at bilayer silica. For K on graphene it gave a binding 46% (0.46 eV) stronger, and a height just over 7% lower, than those on graphite, against marks of 25% and 7%. It met our marks on 6 bond lengths in graphene's holes (1.2% off on average; 4 are EXAFS fits of N-doped carbon powders) and on adatoms' sites and magnetism (5 of 6 right, but not Co's site).", "known_errors": "The search can miss a lower path or minimum. A second one, with other random starts and twice the effort, moved 5 of 58 random cases' barriers by over 0.1 eV: one down by 0.4 eV (53%), and four up by 8 to 14%. Another learned potential led DFT to a barrier over 0.1 eV lower in 2 of 27 (by 4 to 5%), and to such a deeper minimum in 1 of 28 (by 7% of its binding). Cells about twice as large moved 10 barriers by 0.05 eV on average (1.5% of their mean, but 45% of the smallest), and their binding energies by up to 7%, though the cases that depend most on the k-mesh weren't among them. In 4 cases VASP, on the same structures, differed by up to 0.02 eV in the barrier (at most 8%) and up to 0.13 eV in the binding energy (29% of that one).", "definitions": "A minimum counts if the guest has pulled none of the sheet's atoms from its place, or else only where no other was found. A landing is the lowest such one that an atom dropped from that side relaxed into, which can lie within the sheet, or at which the proposed paths stopped at over 2.1 Å from the middle on that side, if the way from there has the same top. A barrier is the path's top over that landing, so it leaves out the energy to get away again afterwards. The binding energy is the free atom's and the empty sheet's, less that of the deepest minimum that counts, which needn't lie on the path. A height is over the sheet's middle plane, as that lies about the atom. The solid metal is hcp Sc.", "doubts": ["Some of these results are doubtful; see the notes after them."], "empty_sheet": {"cell": "Hf16Se32", "unstrained_lattice_constant_A": 3.755, "faces_are_alike": true, "widest_straight_channel_radius_to_the_nuclei_A": 1.24, "cell_moment_muB": {"r²SCAN+rVV10": 0.0, "HSE06+rVV10": 0.0, "rev-vdW-DF2": 0.0, "RPBE": 0.0, "r²SCAN+rVV10 in VASP": 0.0}, "highest_filled_and_lowest_empty_level_from_the_upper_vacuum_eV": {"r²SCAN+rVV10": [-5.88, -4.96], "HSE06+rVV10": [-6.13, -4.84]}}, "free_atom_moment_muB": {"r²SCAN+rVV10": 1.0, "HSE06+rVV10": 1.0, "rev-vdW-DF2": 1.0, "RPBE": 1.0, "r²SCAN+rVV10 in VASP": 1.0}, "energies": {"barrier_from_above_eV": {"r²SCAN+rVV10": 2.64, "HSE06+rVV10": 2.51, "rev-vdW-DF2": 2.3, "RPBE": 2.32, "r²SCAN+rVV10 in VASP": 2.63}, "binding_energy_eV": {"r²SCAN+rVV10": 3.95, "HSE06+rVV10": 3.56, "rev-vdW-DF2": 4.15, "RPBE": 3.59, "r²SCAN+rVV10 in VASP": 3.94}, "top_over_the_free_atom_eV": {"r²SCAN+rVV10": -1.31, "HSE06+rVV10": -1.05, "rev-vdW-DF2": -1.85, "RPBE": -1.27, "r²SCAN+rVV10 in VASP": -1.31}, "deepest_minimum_over_the_solid_metal_eV": {"r²SCAN+rVV10": 0.25}, "top_over_the_solid_metal_eV": {"r²SCAN+rVV10": 2.89}}, "agreement": {"barrier_from_above": "The 4 functionals span 0.34 eV (13% of r²SCAN+rVV10's value), and agree on the sign.", "binding_energy": "The 4 functionals span 0.59 eV (15% of r²SCAN+rVV10's value), and agree on the sign.", "top_over_the_free_atom": "The 4 functionals span 0.80 eV (61% of r²SCAN+rVV10's value), and agree on the sign."}, "rates": {"about": "log₁₀ of the passages a second of an atom at the upper landing, by Arrhenius's law with an assumed, and not calculated, attempt frequency of 10¹³ per second. It leaves out getting away on the far side, and the atom's leaving by easier ways.", "at_100_C": {"r²SCAN+rVV10": -22.7, "HSE06+rVV10": -20.9, "rev-vdW-DF2": -18.1, "RPBE": -18.3, "spread_in_decades": 4.6}, "at_400_C": {"r²SCAN+rVV10": -6.8, "HSE06+rVV10": -5.8, "rev-vdW-DF2": -4.2, "RPBE": -4.4, "spread_in_decades": 2.5}}, "landing_from_above": {"height_A": 2.61, "nearest_neighbours_A": {"Se": [2.48, 2.48, 2.48], "Hf": [3.48, 3.48, 3.49]}, "guest_hirshfeld_moment_muB": 0.45, "guest_bader_charge_e": 1.57, "largest_move_of_a_sheet_atom_A": 0.11, "cell_moment_muB": {"r²SCAN+rVV10": 3.0, "HSE06+rVV10": 3.0, "rev-vdW-DF2": 3.0, "RPBE": 3.0, "r²SCAN+rVV10 in VASP": 3.0}, "about_the_moments": "On the finer k-mesh r²SCAN+rVV10 gives the cell 1.0 μB, so these moments, and the splitting of any levels, come partly from the coarser one.", "highest_filled_and_lowest_empty_level_from_the_upper_vacuum_eV": {"r²SCAN+rVV10": [-4.45, -4.21], "HSE06+rVV10": [-4.52, -4.07]}}, "top_of_the_path": {"height_A": -0.74, "nearest_neighbours_A": {"Se": [2.53, 2.61, 2.66, 2.72], "Hf": [2.84, 2.87, 3.3, 3.6]}, "guest_hirshfeld_moment_muB": 0.39, "guest_bader_charge_e": 1.52, "sheet_bonds_opened": ["Hf–Se from 2.67 to 4.03 Å", "Hf–Se from 2.67 to 4.85 Å"], "largest_move_of_a_sheet_atom_A": 1.16, "cell_moment_muB": {"r²SCAN+rVV10": 3.0, "HSE06+rVV10": 3.0, "rev-vdW-DF2": 3.0, "RPBE": 3.0, "r²SCAN+rVV10 in VASP": 3.0}, "about_the_moments": "On the finer k-mesh r²SCAN+rVV10 gives the cell 0.78 μB, so these moments, and the splitting of any levels, come partly from the coarser one.", "highest_filled_and_lowest_empty_level_from_the_upper_vacuum_eV": {"r²SCAN+rVV10": [-5.04, -4.87], "HSE06+rVV10": [-5.09, -4.75]}, "energy_of_bending_the_sheet_alone_eV": 4.11}, "path": {"about": "From above to below, in r²SCAN+rVV10, without the finer mesh. Energies count from the landing from above, and the images' include the smearing's entropy.", "steps": [{"minimum_eV": 0.0, "height_A": 2.61, "nearest_neighbours_A": {"Se": [2.48, 2.48, 2.48], "Hf": [3.48, 3.48, 3.49]}}, {"hop": "climbed", "top_eV": 2.47, "images_height_A": [2.61, 1.76, 1.42, 1.0, -0.03, -0.74, -1.43, -1.64, -2.61], "images_eV": [0.0, 0.66, 1.38, 2.36, 2.3, 2.47, 1.41, 0.72, 0.0], "images_cell_moment_muB": [3.0, 3.0, 3.0, 3.0, 1.0, 3.0, 3.0, 3.0, 3.0], "its_dips_relaxed": [{"minimum_eV": 2.3, "height_A": -0.0, "nearest_neighbours_A": {"Se": [2.63, 2.63, 2.86, 2.87, 2.94, 2.94], "Hf": [2.79, 2.79, 3.38, 3.38]}}]}, {"minimum_eV": 0.0, "height_A": -2.61, "nearest_neighbours_A": {"Se": [2.48, 2.48, 2.48], "Hf": [3.48, 3.48, 3.49]}}]}, "structures": {"about": "Cartesian positions in Å, from r²SCAN+rVV10, of the guest and of 24 of the sheet's atoms about its way.", "cell": [[15.019, 0.0, 0.0], [-7.51, 13.007, 0.0], [0.0, 0.0, 17.0]], "empty": ["Hf -0.94 1.63 0.00", "Se 0.94 0.54 1.56", "Se -0.94 -0.54 -1.55", "Se -0.94 3.79 1.56", "Se -2.82 2.71 -1.56", "Hf 2.82 -4.88 0.00", "Hf 0.94 -1.63 0.00", "Se 2.82 -2.71 1.55", "Se 0.94 -3.79 -1.56", "Hf 2.81 1.63 0.00", "Se 4.69 0.54 1.56", "Se 2.82 -0.54 -1.56", "Hf 0.94 4.88 0.00", "Se 2.82 3.79 1.55", "Se 0.94 2.71 -1.56", "Hf 4.69 -1.62 0.00", "Se 4.69 2.71 -1.56", "Hf -4.69 1.62 0.00", "Se -2.82 0.54 1.56", "Se -4.69 -0.54 -1.56", "Hf -0.94 -4.88 0.00", "Hf -2.82 -1.62 0.00", "Se -0.94 -2.71 1.56", "Se -2.82 -3.79 -1.55"], "landing_from_above": ["Sc -0.94 -0.54 2.62", "Hf -0.94 1.68 -0.06", "Se 1.02 0.59 1.60", "Se -0.94 -0.54 -1.53", "Se -0.94 3.77 1.57", "Se -2.83 2.71 -1.57", "Hf 2.82 -4.89 0.01", "Hf 0.99 -1.65 -0.06", "Se 2.80 -2.70 1.57", "Se 0.94 -3.80 -1.56", "Hf 2.89 1.67 -0.04", "Se 4.69 0.54 1.57", "Se 2.82 -0.54 -1.56", "Hf 0.95 4.89 0.01", "Se 2.81 3.79 1.57", "Se 0.95 2.71 -1.57", "Hf 4.71 -1.62 0.01", "Se 4.72 2.72 -1.58", "Hf -4.77 1.67 -0.05", "Se -2.90 0.59 1.60", "Se -4.70 -0.54 -1.57", "Hf -0.94 -4.97 -0.04", "Hf -2.86 -1.65 -0.06", "Se -0.94 -2.81 1.60", "Se -2.81 -3.80 -1.57"], "top_of_the_path": ["Sc 0.36 -0.06 -0.72", "Hf -1.48 2.13 -0.75", "Se 1.06 0.34 1.81", "Se -1.55 -0.21 -2.37", "Se -1.06 3.70 1.30", "Se -3.36 3.06 -2.08", "Hf 2.96 -5.05 0.18", "Hf 1.48 -2.10 0.90", "Se 3.33 -3.09 2.19", "Se 1.13 -3.62 -1.23", "Hf 2.96 1.59 0.44", "Se 4.86 0.49 1.87", "Se 2.86 -0.74 -1.04", "Hf 0.92 4.85 -0.03", "Se 2.76 3.87 1.68", "Se 1.07 2.46 -1.45", "Hf 4.92 -1.74 0.34", "Se 4.64 2.60 -1.36", "Hf -4.89 1.71 -0.21", "Se -2.67 0.66 1.01", "Se -4.98 -0.47 -1.82", "Hf -0.92 -4.85 -0.02", "Hf -2.93 -1.51 -0.56", "Se -1.07 -2.44 1.27", "Se -2.74 -3.87 -1.74"]}, "notes_on_the_results": {"doubts": ["The finer k-mesh moved r²SCAN+rVV10's binding energy from 4.56 to 3.95 eV, so it probably depends on the cell's size too. On that mesh the guest leaves a band partly filled, which at this coverage costs an energy that a lone atom wouldn't pay."]}, "run_times": ["relaxation with r²SCAN+rVV10 in our DFT code (3 atoms): 8 s on 8 vCPUs (AMD EPYC).", "starting structures, relaxed by the learned potential PET-MAD-S 1.6 (48 atoms): 27 s on 4 vCPUs (AMD EPYC).", "r²SCAN+rVV10 relaxations in our DFT code, with searches for lower electronic states, 7 runs (48 to 49 atoms): 54 to 777 s each on 16 vCPUs (AMD EPYC, Intel Xeon).", "a search for resting places and paths, by the learned potential PET-MAD-S 1.6 (49 atoms): 543 s on 8 vCPUs (AMD EPYC).", "r²SCAN+rVV10 climbing elastic band in our DFT code, with a search for lower electronic states at its top (49 atoms): 1,603 s on 16 vCPUs (Intel Xeon).", "single points in our DFT code, with searches for lower electronic states, by r²SCAN+rVV10, rev-vdW-DF2, RPBE, 4 runs (1 to 49 atoms): 42 to 1,099 s each on 16 vCPUs (AMD EPYC, Intel Xeon).", "HSE06+rVV10 single point in our DFT code, started from r²SCAN+rVV10's, with searches for lower electronic states, 2 runs (49 atoms): 23 to 56 s each on one H100.", "single points in our DFT code, with searches for lower electronic states, by r²SCAN+rVV10 (48 atoms): 53 s on 16 vCPUs (AMD EPYC).", "HSE06+rVV10 single point in our DFT code, started from r²SCAN+rVV10's, with searches for lower electronic states, 2 runs (1 to 48 atoms): 17 to 27 s each on one H200.", "r²SCAN+rVV10 relaxation of the solid metal in our DFT code (2 atoms): 19 s on 8 vCPUs (AMD EPYC)."]}